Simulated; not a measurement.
{"formula": "Zn2(TeO3)Cl2", "space_group": "Pccn", "property": "effective masses", "method": {"name": "r²SCAN+rVV10 without spin–orbit coupling or phonons, as the bare bands' conductivity masses, averaged over each edge's carriers at 300 K", "program": "The DFT code and BoltzTraP2 26.3.1"}, "notes": ["The layers lie in the ac plane.", "A carrier's mass is the harmonic mean over directions.", "The distance to the next band is the least at one k-point, among the states within 0.1 eV of the edge.", "Spin–orbit coupling on its heavy atoms can change the masses markedly.", "Coordinates of k are in the reciprocal axes of the conventional cell.", "The remaining notes are on the crystal's structure and ground state.", "The gap in r²SCAN+rVV10 is typically 20 to 30% too narrow, by our tests."], "caution": "Some of these results are doubtful; see the notes after them.", "structure": {"cell": {"a": 10.393, "b": 15.364, "c": 7.58}, "sites": [["Zn", "8e", 0.0057, 0.1112, 0.1603], ["Zn", "8e", 0.2385, 0.026, 0.3972], ["Te", "8e", 0.0266, 0.0993, 0.7051], ["Cl", "8e", 0.0873, 0.2124, 0.337], ["Cl", "8e", 0.2046, 0.6239, 0.4234], ["O", "8e", 0.0576, 0.0109, 0.309], ["O", "8e", 0.085, 0.0824, 0.9375], ["O", "8e", 0.1903, 0.058, 0.6422]], "relaxed_in": "r²SCAN+rVV10", "starting_structure": "a measured one from the Crystallography Open Database"}, "values": {"electron_mass_mₑ": 6.0, "electron_masses_by_direction_mₑ": {"along b": 4.1, "along c": 6.1, "along a": 11}, "electron_mass_within_layers_mₑ": 7.8, "electron_density_of_states_mass_mₑ": 6.9, "effective_density_of_conduction_states_at_300_K_per_cm3": 4.6e+20, "conduction_bottom_at": "zone-boundary point k = (0.5, 0.5, 0)", "distance_to_the_next_conduction_band_eV": 0.0, "hole_mass_mₑ": 2.5, "hole_masses_by_direction_mₑ": {"along c": 1.2, "along b": 5.3, "along a": 7.0}, "hole_mass_within_layers_mₑ": 2.0, "hole_density_of_states_mass_mₑ": 3.6, "effective_density_of_valence_states_at_300_K_per_cm3": 1.7e+20, "valence_top_at": "near k = (0.17, 0, 0)", "distance_to_the_next_valence_band_eV": 0.0}, "ground_state": {"method": "r²SCAN+rVV10", "program": "dft", "energy_above_hull_meV_per_atom": 0, "magnetic_order": "none"}, "notes_on_the_results": {"notes": ["Two bands meet at the conduction bottom, to within 5 meV."], "on_the_method": {"known_error": "We have no test on bands as narrow as its electrons', whose masses depend strongly on the functional, and whose real carriers often hop as small polarons, while in our tests the holes' masses of nine semiconductors were 13% off HSE06's."}}, "run_times": {"this_property": ["r²SCAN+rVV10 single point with band energies, 9 runs (64 atoms, 12 k-points): from 14 s (bands at 1 k-point) to 3.5 min (bands at 247 k-points) on 16 vCPUs (AMD EPYC), summing to 18 min.", "BoltzTraP2, band interpolation and Boltzmann transport (64 atoms, 20 bands, 340 irreducible k-points): 7 s on 4 vCPUs (AMD EPYC).", "Together these used 4.9 vCPU-hours."]}}